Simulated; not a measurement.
{"formula": "PbBiO(PO4)", "space_group": "P-1", "property": "quasiparticle band gap", "method": {"name": "G₀W₀ from r²SCAN, without phonons or spin–orbit coupling, but for the values that name the coupling", "program": "dft", "known_error": "In our tests on nine simple compounds of Tl, Pb or Bi, G₀W₀ from r²SCAN was 0.3 eV too wide on average with spin–orbit coupling."}, "notes": ["For the gap with spin–orbit coupling, each band edge is moved as the coupling moves it in r²SCAN.", "Excitons absorb light below this gap: by some tens of meV in a covalent semiconductor, by up to several tenths of an eV in an oxide, and by 1 to 4 eV where molecular ions or separate groups, such as NO₂⁻ or VO₄³⁻, hold them.", "The DFT code gives the quasiparticle levels, and our own scripts extrapolate them in plane waves and k-points and interpolate them onto a denser mesh of k-points.", "Coordinates of k are in the reciprocal axes of the conventional cell."], "structure": {"cell": {"a": 5.894, "b": 6.939, "c": 6.992, "alpha": 106.97, "beta": 108.67, "gamma": 102.01}, "sites": [["Pb", "2i", 0.1634, 0.1181, 0.3257], ["Bi", "2i", 0.3863, 0.7293, 0.9464], ["P", "2i", 0.186, 0.6581, 0.3615], ["O", "2i", 0.0211, 0.2384, 0.6394], ["O", "2i", 0.0619, 0.42, 0.2024], ["O", "2i", 0.2604, 0.9941, 0.9619], ["O", "2i", 0.3414, 0.6695, 0.5912], ["O", "2i", 0.3737, 0.781, 0.2907]], "relaxed_in": "r²SCAN", "starting_structure": "a calculated one from the Materials Project"}, "values": {"band_gap_eV": 5.41, "gap_type": "indirect", "valence_top_at": "near k = (0.54, −0.37, 0.1)", "conduction_bottom_at": "zone-boundary point k = (0, 0.5, −0.5)", "least_direct_gap_eV": 5.6, "least_direct_gap_at": "near k = (0.39, 0.33, −0.22)", "numerical_error_eV": 0.1, "quasiparticle_weight_at_valence_top": 0.78, "quasiparticle_weight_at_conduction_bottom": 0.84, "gap_between_the_same_states_in_r²SCAN_eV": 3.9, "gap_between_the_same_states_with_bare_exchange_eV": 11.6, "band_gap_with_spin_orbit_eV": 5.09, "least_direct_gap_with_spin_orbit_eV": 5.23}, "ground_state": {"method": "r²SCAN", "program": "dft", "energy_above_hull_meV_per_atom": 0, "band_gap_eV": 3.9, "band_gap_with_spin_orbit_eV": 3.59, "magnetic_order": "none"}, "notes_on_the_results": {"notes": ["On 27 k-points, with the screening and the empty bands cut off at 100 eV, G₀W₀'s gap is an unconverged 4.95 eV. Extrapolating the mesh, from 12 and 27 points, changes that by −0.01 eV. Extrapolating the basis, by runs with harder PAW files and cutoffs of up to 260 eV on a coarser mesh, and by a remainder that is fitted to higher cutoffs in small cells, changes it by +0.46 eV. An edge lies between the mesh's points, where the correction is interpolated. The numerical error is about ±0.10 eV, mostly from the basis."]}, "run_times": {"this_property": ["G₀W₀@r²SCAN quasiparticle energies with their ground state, 4 runs (16 atoms): from 11 s (2 k-points, 619 bands, 100 eV screening cutoff) to 41 s (2 k-points, 1,256 bands, 165 eV screening cutoff) on 4 vCPUs (Intel Xeon), summing to 1.8 min.", "G₀W₀@r²SCAN quasiparticle energies with their ground state, 2 runs (16 atoms): 21 s (2 k-points, 2,406 bands, 260 eV screening cutoff) and 32 s (3×3×3 k-mesh, 619 bands, 100 eV screening cutoff) on 16 vCPUs.", "r²SCAN single point with band energies, 2 runs (16 atoms, 48 k-points): 13 s (bands at 4 k-points) and 16 s (bands at 17 k-points) on 4 vCPUs (Intel Xeon).", "r²SCAN+SOC single point with band energies (16 atoms, 48 k-points, with a search for the band edges over many further k-points): 34 s on 16 vCPUs (Intel Xeon).", "Together these used 32 vCPU-minutes."]}}